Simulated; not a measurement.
{"formula": "KScW2O8", "space_group": "C2/c", "property": "effective masses", "method": {"name": "r²SCAN without spin–orbit coupling or phonons, as the bare bands' conductivity masses, averaged over each edge's carriers at 300 K", "program": "The DFT code and BoltzTraP2 26.3.1", "known_error": "We have no test on bands as narrow as its holes', whose masses depend strongly on the functional, and whose real carriers often hop as small polarons, while in our tests the electrons' masses of 12 semiconductors were 8% off HSE06's."}, "notes": ["A carrier's mass is the harmonic mean over directions.", "The distance to the next band is the least at one k-point, among the states within 0.1 eV of the edge.", "Spin–orbit coupling on its heavy atoms can change the masses markedly.", "Coordinates of k are in the reciprocal axes of the conventional cell.", "The remaining notes are on the crystal's structure and ground state.", "In a wide-gap oxide of Ti, V, Nb, Ta, Mo or W, the gap in r²SCAN is typically 0 to 15% below the measured edge of absorption, by our tests."], "caution": "The crystal's structure or ground state is in some doubt; see the notes after the results.", "structure": {"cell": {"a": 10.669, "b": 9.993, "c": 7.37, "beta": 130.92}, "sites": [["K", "4e", 0, 0.2004, 0.25], ["Sc", "4e", 0, 0.7756, 0.25], ["W", "8f", 0.1992, 0.5001, 0.73], ["O", "8f", 0.0151, 0.3864, 0.9548], ["O", "8f", 0.131, 0.0959, 0.6985], ["O", "8f", 0.2019, 0.1536, 0.1083], ["O", "8f", 0.1914, 0.4237, 0.4437]], "relaxed_in": "r²SCAN", "starting_structure": "a calculated one from the Materials Project"}, "values": {"electron_mass_mₑ": 2.6, "electron_masses_by_direction_mₑ": {"at 2° from [10−1]": 1.3, "at 22° from the normal to the ab plane": 3.3, "along b": 18}, "electron_density_of_states_mass_mₑ": 3.9, "effective_density_of_conduction_states_at_300_K_per_cm3": 2e+20, "conduction_bottom_at": "Γ", "distance_to_the_next_conduction_band_eV": 0.14, "hole_mass_mₑ": 3.6, "hole_masses_by_direction_mₑ": {"at 8° from the normal to the bc plane": 2.6, "along b": 3.0, "at 8° from c": 8.2}, "hole_density_of_states_mass_mₑ": 4.3, "effective_density_of_valence_states_at_300_K_per_cm3": 2.2e+20, "valence_top_at": "zone-boundary point k = (0, 1, 0)", "distance_to_the_next_valence_band_eV": 0.08}, "ground_state": {"method": "r²SCAN", "program": "dft", "energy_above_hull_meV_per_atom": 0, "magnetic_order": "none"}, "notes_on_the_results": {"notes": ["The remaining notes are on the crystal's structure and ground state.", "Learned potentials relaxed some other structures of this formula and put them higher, and DFT didn't calculate them, so one may still be lower."]}, "run_times": {"this_property": ["r²SCAN single point with band energies, 5 runs (24 atoms, 32 k-points): from 10 s (bands at 55 k-points) to 53 s (bands at 320 k-points) on 16 vCPUs, summing to 2.2 min.", "BoltzTraP2, band interpolation and Boltzmann transport (24 atoms, 12 bands, 533 irreducible k-points): 7 s on 4 vCPUs (AMD EPYC).", "Together these used 35 vCPU-minutes."]}}